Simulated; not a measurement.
{"formula": "V2RuIr5", "space_group": "Pbam", "property": "electric field gradients and quadrupole couplings", "method": {"name": "r²SCAN", "program": "dft", "known_error": "These runs use's own PAW data, which differ from the ground state's."}, "notes": ["The gradients are for atoms at rest. Vzz is the tensor's principal value of largest size. A coupling is the size of eQVzz/h, for the isotope's tabulated quadrupole moment Q (Stone, IAEA, INDC(NDS)-0833, 2021). A site's number counts its element's sites in the structure's order.", "Spin–orbit coupling is left out, which can move the gradients at and beside Ir. In our tests it moved some heavy elements' by next to nothing, and Bi's in Bi₂Se₃ by over half."], "caution": "Some of these results are doubtful; see the notes after them.", "values": {"sites": {"V": {"Vzz_1e21_V_per_m2": 0.08, "asymmetry": 0.65, "isotope": "51V", "quadrupole_coupling_size_MHz": 0.102, "highest_NQR_line_MHz": 0.021}, "Ru": {"Vzz_1e21_V_per_m2": -1.99, "asymmetry": 0.24, "isotope": "101Ru", "quadrupole_coupling_size_MHz": 22.1, "highest_NQR_line_MHz": 6.56}, "Ir1": {"Vzz_1e21_V_per_m2": -4.14, "asymmetry": 0.47, "Vzz_axis": "at 39° to its shortest bond (to Ru)", "isotope": "191Ir", "quadrupole_coupling_size_MHz": 81.7, "highest_NQR_line_MHz": 42.3}, "Ir2": {"Vzz_1e21_V_per_m2": -4.08, "asymmetry": 0.38, "Vzz_axis": "along c", "isotope": "191Ir", "quadrupole_coupling_size_MHz": 80.6, "highest_NQR_line_MHz": 41.3}, "Ir3": {"Vzz_1e21_V_per_m2": -4.37, "asymmetry": 0.33, "Vzz_axis": "at 44° to its shortest bond (to Ir)", "isotope": "191Ir", "quadrupole_coupling_size_MHz": 86.2, "highest_NQR_line_MHz": 43.9}}}, "structure": {"cell": {"a": 5.38, "b": 10.763, "c": 3.8}, "sites": [["V", "4g", 0.2451, 0.1228, 0], ["Ru", "2b", 0, 0, 0.5], ["Ir", "2d", 0, 0.5, 0.5], ["Ir", "4g", 0.2483, 0.876, 0], ["Ir", "4h", 0.0006, 0.7504, 0.5]], "relaxed_in": "r²SCAN", "starting_structure": "a calculated one from the Alexandria database"}, "ground_state": {"method": "r²SCAN", "program": "dft", "energy_above_hull_meV_per_atom": 10, "magnetic_order": "none"}, "notes_on_the_results": {"notes": ["At Ir1, a coarser mesh of k-points changes the gradient by 7%.", "At Ir3, a coarser mesh of k-points changes the gradient by 6%.", "By Löwdin's projections in the DFT code, Ir1's d orbitals hold 7.88 electrons, and dxy + dx²−y² − (dxz + dyz)/2 − dz² is +0.04, with z along the axis of Vzz; Ir2's d orbitals hold 7.88 electrons, and dxy + dx²−y² − (dxz + dyz)/2 − dz² is +0.04, with z along the axis of Vzz; Ir3's d orbitals hold 7.89 electrons, and dxy + dx²−y² − (dxz + dyz)/2 − dz² is +0.04, with z along the axis of Vzz. These counts move charge from anions to cations, so they compare only between sites with like neighbours, and to about 0.03 electron. A positive imbalance makes Vzz more positive, but uneven p orbitals, which aren't counted, often outweigh it.", "The gradient at Ir1, Ir2 and Ir3 is less sure than the known error says.", "At V and Ru, a coarser mesh of k-points may change the gradient by up to a quarter, or by 0.04 × 10²¹ V/m² where it is small."]}, "run_times": {"this_property": ["r²SCAN single point with electric field gradients (16 atoms, 840 k-points): 3.3 min on 4 vCPUs (Intel Xeon).", "r²SCAN single point with electric field gradients on a coarser k-mesh as a check (16 atoms, 420 k-points): 1.9 min on 4 vCPUs (Intel Xeon).", "r²SCAN single point (16 atoms, 420 k-points): 21 s on 16 vCPUs (AMD EPYC).", "Together these used 26 vCPU-minutes."]}}